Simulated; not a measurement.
{"material": "Ba₀.₅Ca₀.₅SnO₃/Sr₀.₅Pb₀.₅HfO₃ on Ba₀.₅Ca₀.₅SnO₃(001)", "family": "junctions of perovskite oxides", "design": {"substrate": "Ba0.5Ca0.5SnO3", "face": "001", "first": "Ba0.5Ca0.5SnO3", "second": "Sr0.5Pb0.5HfO3"}, "junction": "Ba₀.₅Ca₀.₅SnO₃/Sr₀.₅Pb₀.₅HfO₃ on Ba₀.₅Ca₀.₅SnO₃(001)", "structure": "perovskite", "substrate": "Ba₀.₅Ca₀.₅SnO₃", "face": "(001)", "method": {"program": "dft", "version": "0.2.0 for most permittivities and relaxations of superlattices", "settings": "PAW at 520 eV. Each layer is relaxed in r²SCAN as a strained bulk crystal. Its band edges are those of a dielectric-dependent hybrid, which is PBE0 with its share of exact exchange set once to the inverse of the layer's electronic permittivity in r²SCAN. r²SCAN adds the shifts from a finer k-mesh and from spin–orbit coupling. The potentials at the atoms of an r²SCAN superlattice line up the two layers, whose middles are held while the interfaces relax, and the barriers are the mean of its two interfaces'."}, "check_against_measurements": {"summary": "The barrier for holes was compared with five measured junctions (Schafranek et al., 2011; Treske et al., 2015; Baniecki et al., 2017; Kim et al., 2019; Hoffmann et al., 2026), which are too few for a verdict. Two of the five are photoemission values that their authors think 0.3 and 0.4 eV too small, and two more junctions were left out since laboratories disagree. Its mean error was 0.58 eV in a value, more than the measured values' mean size of 0.34 eV, and 0.43 eV in a change between two junctions, which beats predicting no change (0.73 eV) only through one of the five. Two barriers calculated as 1.1 eV were measured as 0.16 and 0.30 eV, and one calculated as −0.54 eV as 0.15 eV. HSE06, which hadn't been chosen beforehand, did better on the same five, with 0.37 eV in a value and 0.16 eV in a change. The barrier for electrons did worse than predicting no change, with a mean error of 1.2 eV on six junctions, whose values were derived from valence offsets and gaps, or from tunnelling fits that their authors call underestimates (Kim et al., 2017 and 2019; Cho et al., 2021). Alloys and the gaps are unchecked.", "properties": {"barrier for holes": {"bar": "missed, with too few cases, an error in a change of 0.43 eV, against a bar of 0.35 and 0.73 for predicting no change, and an error in a value of 0.58 eV, against a bar of 0.17", "least_change_taken_as_resolved": "0.75 eV"}}, "failed": {"barrier for electrons": "an error in a change of 0.83 eV, against a bar of 0.13 and 0.27 for predicting no change"}}, "warnings": "An alloy is one small ordered cell, the interfaces are undoped, and the atoms don't vibrate. Whether a layer could be grown, or would relax its strain, separate or take another structure, is untested. Each bulk layer keeps a centre of inversion, so a ferroelectric is calculated unpolarised. The superlattice's free planes can polarise. In five junctions with a titanate, barring their moves in the plane changed the r²SCAN line-up by up to 0.05 eV. Relaxed in the DFT code's r²SCAN, eleven alloys' lattice constants lay from 0.1% below to 0.8% above the interpolated ones, so an alloy's strains can be out by that much. Two B cations in equal amounts are in rock-salt order, whose gap may be far from a random alloy's. The layers share an AO plane at one interface and a BO₂ plane at the other, and the barriers are the mean of the two. Those planes leave no charge even where the cations' valences differ, so any electron gas is left out.", "definitions": "The barrier for electrons is the second layer's conduction edge less the first's, and that for holes is the first's valence edge less the second's. Of the four methods, the last is the result, and the only one that the check against measurements speaks of. The substrate only sets the lattice in the plane. Strain is positive under tension, against a lattice that in an alloy is interpolated linearly between calculated ones.", "barriers_from_the_first_layer_into_the_second_eV": {"r²SCAN": {"electrons": 2.339, "holes": -1.025}, "HSE06": {"electrons": 2.428, "holes": -1.392}, "dielectric-dependent hybrid": {"electrons": 2.351, "holes": -1.571}, "that hybrid with spin–orbit coupling": {"electrons": 1.731, "holes": -1.577}}, "calculated_alignment": "staggered (type II)", "layers": [{"material": "Ba₀.₅Ca₀.₅SnO₃", "is_an_ordered_model_of_an_alloy": true, "strains_along_the_cell_vectors_in_the_plane_percent": [0.0, 0.0], "principal_strains_in_the_plane_percent": [0.0, 0.0], "strain_along_the_growth_percent": 0.81, "mean_bonds_A": {"Sn–O": 2.065}, "mean_B_O_B_angles_degrees": {"in the plane": 159.3, "across the plane": 157.4}, "electronic_permittivity_r2scan": 4.14, "share_of_exact_exchange": 0.241, "orbitals_of_the_edges_r2scan": {"valence": {"O 2p": 0.985, "Ba 5p": 0.012}, "conduction": {"O 2s": 0.235, "O 2p": 0.198, "Sn 5s": 0.473, "Ba 5s": 0.005, "Ba 6s": 0.048, "Ca 4s": 0.038}}, "gap_eV": {"r²SCAN": 2.462, "HSE06": 3.368, "dielectric-dependent hybrid": 4.002, "that hybrid with spin–orbit coupling": 4.005}, "structure_before_relaxing_A": {"symbols": ["O", "O", "O", "O", "O", "O", "O", "O", "O", "O", "O", "O", "Sn", "Sn", "Sn", "Sn", "Ba", "Ca", "Ba", "Ca"], "cell": [[5.717, 0.0, 0.0], [0.0, 5.717, 0.0], [0.0, 0.0, 8.086]], "positions": [[1.286325, 1.572175, -0.202126], [4.144825, 1.286325, 0.202126], [1.572175, 4.430675, -0.202126], [4.430675, 4.144825, 0.202126], [0.285883, 0.0, 2.0215], [2.572617, 2.8585, 2.0215], [1.286325, 1.572175, 4.245126], [4.144825, 1.286325, 3.840874], [1.572175, 4.430675, 4.245126], [4.430675, 4.144825, 3.840874], [-0.285883, 0.0, 6.0645], [3.144383, 2.8585, 6.0645], [0.0, 0.0, 0.0], [2.8585, 2.8585, 0.0], [0.0, 0.0, 4.043], [2.8585, 2.8585, 4.043], [2.8585, 0.0, 2.0215], [0.0, 2.8585, 2.0215], [2.8585, 0.0, 6.0645], [0.0, 2.8585, 6.0645]]}, "structure_after_relaxing_A": {"symbols": ["O", "O", "O", "O", "O", "O", "O", "O", "O", "O", "O", "O", "Sn", "Sn", "Sn", "Sn", "Ba", "Ca", "Ba", "Ca"], "cell": [[5.717, 0.0, 0.0], [0.0, 5.717, 0.0], [0.0, 0.0, 8.15131]], "positions": [[1.188573, 1.669909, 7.783559], [4.117809, 1.259318, 0.001447], [1.599191, 4.457682, 8.149864], [4.528427, 4.047091, 0.367752], [0.172769, 0.368871, 2.037828], [2.488313, 2.687357, 2.037828], [1.188573, 1.669909, 4.443407], [4.117809, 1.259318, 4.074209], [1.599191, 4.457682, 4.077102], [4.528427, 4.047091, 3.707904], [5.544231, -0.368871, 6.113483], [3.228687, 3.029643, 6.113483], [-0.0, 0.0, -0.0], [2.8585, 2.8585, -0.0], [-0.0, 0.0, 4.075655], [2.8585, 2.8585, 4.075655], [2.915567, -0.057681, 2.037828], [0.082565, 2.774778, 2.037828], [2.801433, 0.057681, 6.113483], [-0.082565, 2.942222, 6.113483]]}}, {"material": "Sr₀.₅Pb₀.₅HfO₃", "is_an_ordered_model_of_an_alloy": true, "strains_along_the_cell_vectors_in_the_plane_percent": [-1.38, -1.38], "principal_strains_in_the_plane_percent": [-1.38, -1.38], "strain_along_the_growth_percent": 1.13, "mean_bonds_A": {"Hf–O": 2.077}, "mean_B_O_B_angles_degrees": {"in the plane": 156.4, "across the plane": 161.1}, "electronic_permittivity_r2scan": 4.87, "share_of_exact_exchange": 0.205, "orbitals_of_the_edges_r2scan": {"valence": {"O 2p": 0.755, "Pb 6s": 0.238}, "conduction": {"O 2s": 0.08, "O 2p": 0.14, "Hf 6s": 0.006, "Hf 5d": 0.107, "Pb 6p": 0.656}}, "gap_eV": {"r²SCAN": 3.775, "HSE06": 4.404, "dielectric-dependent hybrid": 4.782, "that hybrid with spin–orbit coupling": 4.159}, "structure_before_relaxing_A": {"symbols": ["O", "O", "O", "O", "O", "O", "O", "O", "O", "O", "O", "O", "Hf", "Hf", "Hf", "Hf", "Sr", "Pb", "Sr", "Pb"], "cell": [[5.717, 0.0, 0.0], [0.0, 5.717, 0.0], [0.0, 0.0, 8.266639]], "positions": [[1.286325, 1.572175, -0.206671], [4.144825, 1.286325, 0.206671], [1.572175, 4.430675, -0.206671], [4.430675, 4.144825, 0.206671], [0.285843, 0.0, 2.06666], [2.572657, 2.8585, 2.06666], [1.286325, 1.572175, 4.33999], [4.144825, 1.286325, 3.926649], [1.572175, 4.430675, 4.33999], [4.430675, 4.144825, 3.926649], [-0.285843, 0.0, 6.199979], [3.144343, 2.8585, 6.199979], [0.0, 0.0, 0.0], [2.8585, 2.8585, 0.0], [0.0, 0.0, 4.13332], [2.8585, 2.8585, 4.13332], [2.8585, 0.0, 2.06666], [0.0, 2.8585, 2.06666], [2.8585, 0.0, 6.199979], [0.0, 2.8585, 6.199979]]}, "structure_after_relaxing_A": {"symbols": ["O", "O", "O", "O", "O", "O", "O", "O", "O", "O", "O", "O", "Hf", "Hf", "Hf", "Hf", "Sr", "Pb", "Sr", "Pb"], "cell": [[5.717, 0.0, 0.0], [0.0, 5.717, 0.0], [0.0, 0.0, 8.290259]], "positions": [[1.215564, 1.64417, 7.986594], [4.029494, 1.172973, 0.203239], [1.687506, 4.544027, 8.087021], [4.501436, 4.07283, 0.303666], [0.334332, 0.08862, 2.072565], [2.516324, 2.881214, 2.072565], [1.215564, 1.64417, 4.448795], [4.029494, 1.172973, 3.941891], [1.687506, 4.544027, 4.348368], [4.501436, 4.07283, 3.841464], [5.382668, -0.08862, 6.217695], [3.200676, 2.835786, 6.217695], [-0.0, 0.0, 0.0], [2.8585, 2.8585, 0.0], [-0.0, 0.0, 4.14513], [2.8585, 2.8585, 4.14513], [2.884716, -0.130584, 2.072565], [0.000226, 2.763843, 2.072565], [2.832284, 0.130584, 6.217695], [-0.000226, 2.953157, 6.217695]]}}], "superlattice": {"thicknesses_A": {"Ba₀.₅Ca₀.₅SnO₃": 22.4, "Sr₀.₅Pb₀.₅HfO₃": 26.9}, "atoms_held": [1, 3, 6, 8, 11, 14, 17, 20, 23, 26, 29, 31, 34, 36, 39, 42, 45, 48, 51, 53, 56, 59, 63, 66, 70, 73, 76, 79, 82, 85, 89, 92, 95, 98, 102, 105, 108, 111, 115, 118], "structure_before_relaxing_A": {"symbols": ["O", "O", "O", "O", "O", "O", "O", "O", "O", "O", "O", "O", "O", "O", "O", "O", "O", "O", "O", "O", "O", "O", "O", "O", "O", "O", "O", "O", "O", "O", "O", "O", "O", "Sn", "Sn", "Sn", "Sn", "Sn", "Sn", "Sn", "Sn", "Sn", "Sn", "Sn", "Ba", "Ba", "Ba", "Ca", "Ca", "Ca", "Ba", "Ba", "Ca", "Ca", "Ca", "O", "O", "O", "O", "O", "O", "O", "O", "O", "O", "O", "O", "O", "O", "O", "O", "O", "O", "O", "O", "O", "O", "O", "O", "O", "O", "O", "O", "O", "O", "O", "O", "O", "O", "O", "O", "O", "O", "O", "Hf", "Hf", "Hf", "Hf", "Hf", "Hf", "Hf", "Hf", "Hf", "Hf", "Hf", "Hf", "Hf", "Sr", "Sr", "Sr", "Pb", "Pb", "Pb", "Sr", "Sr", "Sr", "Sr", "Pb", "Pb", "Pb"], "cell": [[5.717, 0.0, 0.0], [0.0, 5.717, 0.0], [0.0, 0.0, 49.359444]], "positions": [[1.188573, 1.669909, 48.991693], [1.188573, 1.669909, 7.783559], [1.188573, 1.669909, 15.934869], [4.117809, 1.259318, 8.152757], [4.117809, 1.259318, 16.304067], [1.599191, 4.457682, 49.357998], [1.599191, 4.457682, 8.149864], [1.599191, 4.457682, 16.301174], [4.528427, 4.047091, 8.519062], [4.528427, 4.047091, 16.670372], [0.172769, 0.368871, 2.037828], [0.172769, 0.368871, 10.189138], [0.172769, 0.368871, 18.340448], [2.488313, 2.687357, 2.037828], [2.488313, 2.687357, 10.189138], [2.488313, 2.687357, 18.340448], [1.188573, 1.669909, 4.443407], [1.188573, 1.669909, 12.594717], [1.188573, 1.669909, 20.746027], [4.117809, 1.259318, 4.074209], [4.117809, 1.259318, 12.225519], [4.117809, 1.259318, 20.376829], [1.599191, 4.457682, 4.077102], [1.599191, 4.457682, 12.228412], [1.599191, 4.457682, 20.379722], [4.528427, 4.047091, 3.707904], [4.528427, 4.047091, 11.859214], [4.528427, 4.047091, 20.010524], [5.544231, 5.348129, 6.113483], [5.544231, 5.348129, 14.264793], [3.228687, 3.029643, 6.113483], [3.228687, 3.029643, 14.264793], [3.228687, 3.029643, 22.416103], [-0.0, -0.0, -0.0], [-0.0, -0.0, 8.15131], [-0.0, -0.0, 16.30262], [2.8585, 2.8585, 8.15131], [2.8585, 2.8585, 16.30262], [-0.0, -0.0, 4.075655], [-0.0, -0.0, 12.226965], [-0.0, -0.0, 20.378275], [2.8585, 2.8585, 4.075655], [2.8585, 2.8585, 12.226965], [2.8585, 2.8585, 20.378275], [2.915567, 5.659319, 2.037828], [2.915567, 5.659319, 10.189138], [2.915567, 5.659319, 18.340448], [0.082565, 2.774778, 2.037828], [0.082565, 2.774778, 10.189138], [0.082565, 2.774778, 18.340448], [2.801433, 0.057681, 6.113483], [2.801433, 0.057681, 14.264793], [5.634435, 2.942222, 6.113483], [5.634435, 2.942222, 14.264793], [5.634435, 2.942222, 22.416103], [1.215564, 1.64417, 24.185002], [1.215564, 1.64417, 32.475261], [1.215564, 1.64417, 40.76552], [4.029494, 1.172973, 24.691906], [4.029494, 1.172973, 32.982165], [4.029494, 1.172973, 41.272424], [4.029494, 1.172973, 0.203239], [1.687506, 4.544027, 24.285429], [1.687506, 4.544027, 32.575688], [1.687506, 4.544027, 40.865947], [4.501436, 4.07283, 24.792333], [4.501436, 4.07283, 33.082592], [4.501436, 4.07283, 41.372851], [4.501436, 4.07283, 0.303666], [0.334332, 0.08862, 26.561232], [0.334332, 0.08862, 34.851491], [0.334332, 0.08862, 43.14175], [2.516324, 2.881214, 26.561232], [2.516324, 2.881214, 34.851491], [2.516324, 2.881214, 43.14175], [1.215564, 1.64417, 28.937462], [1.215564, 1.64417, 37.227721], [1.215564, 1.64417, 45.51798], [4.029494, 1.172973, 28.430558], [4.029494, 1.172973, 36.720817], [4.029494, 1.172973, 45.011076], [1.687506, 4.544027, 28.837035], [1.687506, 4.544027, 37.127294], [1.687506, 4.544027, 45.417553], [4.501436, 4.07283, 28.330131], [4.501436, 4.07283, 36.62039], [4.501436, 4.07283, 44.910649], [5.382668, 5.62838, 22.416103], [5.382668, 5.62838, 30.706362], [5.382668, 5.62838, 38.996621], [5.382668, 5.62838, 47.28688], [3.200676, 2.835786, 30.706362], [3.200676, 2.835786, 38.996621], [3.200676, 2.835786, 47.28688], [-0.0, -0.0, 24.488667], [-0.0, -0.0, 32.778926], [-0.0, -0.0, 41.069185], [2.8585, 2.8585, 24.488667], [2.8585, 2.8585, 32.778926], [2.8585, 2.8585, 41.069185], [2.8585, 2.8585, -0.0], [-0.0, -0.0, 28.633797], [-0.0, -0.0, 36.924056], [-0.0, -0.0, 45.214315], [2.8585, 2.8585, 28.633797], [2.8585, 2.8585, 36.924056], [2.8585, 2.8585, 45.214315], [2.884716, 5.586416, 26.561232], [2.884716, 5.586416, 34.851491], [2.884716, 5.586416, 43.14175], [0.000226, 2.763843, 26.561232], [0.000226, 2.763843, 34.851491], [0.000226, 2.763843, 43.14175], [2.832284, 0.130584, 22.416103], [2.832284, 0.130584, 30.706362], [2.832284, 0.130584, 38.996621], [2.832284, 0.130584, 47.28688], [5.716774, 2.953157, 30.706362], [5.716774, 2.953157, 38.996621], [5.716774, 2.953157, 47.28688]]}, "structure_after_relaxing_A": {"symbols": ["O", "O", "O", "O", "O", "O", "O", "O", "O", "O", "O", "O", "O", "O", "O", "O", "O", "O", "O", "O", "O", "O", "O", "O", "O", "O", "O", "O", "O", "O", "O", "O", "O", "Sn", "Sn", "Sn", "Sn", "Sn", "Sn", "Sn", "Sn", "Sn", "Sn", "Sn", "Ba", "Ba", "Ba", "Ca", "Ca", "Ca", "Ba", "Ba", "Ca", "Ca", "Ca", "O", "O", "O", "O", "O", "O", "O", "O", "O", "O", "O", "O", "O", "O", "O", "O", "O", "O", "O", "O", "O", "O", "O", "O", "O", "O", "O", "O", "O", "O", "O", "O", "O", "O", "O", "O", "O", "O", "O", "Hf", "Hf", "Hf", "Hf", "Hf", "Hf", "Hf", "Hf", "Hf", "Hf", "Hf", "Hf", "Hf", "Sr", "Sr", "Sr", "Pb", "Pb", "Pb", "Sr", "Sr", "Sr", "Sr", "Pb", "Pb", "Pb"], "cell": [[5.717, 0.0, 0.0], [0.0, 5.717, 0.0], [0.0, 0.0, 49.359444]], "positions": [[1.286737, 1.566077, 49.064352], [1.188573, 1.669909, 7.783559], [1.174538, 1.669534, 15.953025], [4.117809, 1.259318, 8.152757], [4.112743, 1.25161, 16.358839], [1.66291, 4.489204, 49.199981], [1.599191, 4.457682, 8.149864], [1.602056, 4.455116, 16.280987], [4.528427, 4.047091, 8.519062], [4.526187, 4.034355, 16.661832], [0.184706, 0.340438, 2.041995], [0.172769, 0.368871, 10.189138], [0.203192, 0.321926, 18.358421], [2.501088, 2.728391, 2.046468], [2.488313, 2.687357, 10.189138], [2.459598, 2.72881, 18.365045], [1.165397, 1.682663, 4.436162], [1.188573, 1.669909, 12.594717], [1.220519, 1.642777, 20.777321], [4.110128, 1.259762, 4.040997], [4.117809, 1.259318, 12.225519], [4.078114, 1.181453, 20.375565], [1.594399, 4.462151, 4.091321], [1.599191, 4.457682, 12.228412], [1.670282, 4.485864, 20.603041], [4.523953, 4.044821, 3.734518], [4.528427, 4.047091, 11.859214], [4.606611, 3.976746, 19.992533], [5.536693, 5.356533, 6.116821], [5.544231, 5.348129, 14.264793], [3.226721, 3.020265, 6.114854], [3.228687, 3.029643, 14.264793], [3.305901, 2.95448, 22.417421], [0.012867, -0.029345, -0.02157], [0.0, 0.0, 8.15131], [-0.002135, -0.016327, 16.312846], [2.8585, 2.8585, 8.15131], [2.850506, 2.852978, 16.314096], [-0.006415, -0.004529, 4.076015], [0.0, 0.0, 12.226965], [0.012858, -0.014499, 20.412792], [2.849535, 2.861253, 4.077766], [2.8585, 2.8585, 12.226965], [2.891227, 2.844053, 20.411137], [2.909992, 5.654879, 2.01085], [2.915567, 5.659319, 10.189138], [2.910602, 5.626612, 18.386015], [0.080842, 2.736553, 2.141181], [0.082565, 2.774778, 10.189138], [0.060411, 2.719088, 18.29209], [2.800014, 0.062017, 6.10767], [2.801433, 0.057681, 14.264793], [5.631931, 2.951256, 6.123458], [5.634435, 2.942222, 14.264793], [5.700115, 3.018059, 22.331425], [1.14855, 1.71662, 24.019405], [1.215564, 1.64417, 32.475261], [1.215111, 1.644484, 40.758712], [3.996126, 1.154116, 24.619055], [4.029494, 1.172973, 32.982165], [4.027072, 1.164905, 41.254804], [4.110001, 1.198741, -0.022047], [1.696385, 4.56895, 24.324378], [1.687506, 4.544027, 32.575688], [1.691951, 4.54422, 40.888484], [4.514205, 4.068386, 24.768355], [4.501436, 4.07283, 33.082592], [4.507216, 4.067994, 41.375073], [4.584776, 4.01169, 0.399554], [0.325675, 0.128238, 26.53022], [0.334332, 0.08862, 34.851491], [0.31511, 0.118513, 43.143435], [2.532619, 2.836705, 26.52969], [2.516324, 2.881214, 34.851491], [2.537752, 2.82858, 43.139518], [1.221446, 1.641349, 28.939471], [1.215564, 1.64417, 37.227721], [1.229556, 1.629407, 45.541921], [4.028556, 1.171716, 28.434393], [4.029494, 1.172973, 36.720817], [4.033723, 1.16222, 45.084606], [1.686117, 4.543235, 28.794193], [1.687506, 4.544027, 37.127294], [1.703346, 4.546863, 45.333756], [4.498258, 4.080465, 28.297005], [4.501436, 4.07283, 36.62039], [4.507266, 4.067293, 44.890445], [5.407988, 5.413436, 22.416411], [5.39066, 5.621546, 30.695745], [5.382668, 5.62838, 38.996621], [5.438841, 5.503701, 47.287555], [3.19655, 2.850347, 30.695919], [3.200676, 2.835786, 38.996621], [3.16001, 2.974075, 47.282829], [0.007018, 0.021999, 24.459661], [0.0, 0.0, 32.778926], [-0.000158, 0.001251, 41.066662], [2.845277, 2.863514, 24.448291], [2.8585, 2.8585, 32.778926], [2.863619, 2.854409, 41.068522], [2.895742, 2.84412, -0.021885], [0.002353, 0.009521, 28.616554], [0.0, 0.0, 36.924056], [0.011033, -0.015368, 45.212683], [2.857952, 2.854016, 28.613522], [2.8585, 2.8585, 36.924056], [2.86294, 2.853986, 45.210753], [2.896272, 5.583064, 26.543137], [2.884716, 5.586416, 34.851491], [2.889606, 5.595044, 43.14737], [-0.011454, 2.803438, 26.514142], [0.000226, 2.763843, 34.851491], [0.013684, 2.765805, 43.140013], [2.838162, 0.116801, 22.447437], [2.831282, 0.123937, 30.691446], [2.832284, 0.130584, 38.996621], [2.829326, 0.079861, 47.255814], [5.716142, 2.951924, 30.697062], [5.716774, 2.953157, 38.996621], [5.715994, 2.91735, 47.336366]]}}, "run_times": ["r²SCAN relaxation of a strained layer in the DFT code, 4 runs (20 atoms): 59 to 105 s each on 16 vCPUs (AMD EPYC, Intel Xeon).", "r²SCAN bands and permittivity of a strained layer in the DFT code, 2 runs (20 atoms): 231 to 232 s each on 16 vCPUs (AMD EPYC, Intel Xeon).", "r²SCAN, HSE06, dielectric-dependent hybrid and spin–orbit levels of a strained layer in the DFT code, 2 runs (20 atoms): 137 to 385 s each on 16 vCPUs (AMD EPYC, Intel Xeon).", "r²SCAN relaxation of the superlattice (120 atoms): 339 s on 16 vCPUs (Intel Xeon)."]}